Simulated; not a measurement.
{"formula": "PbV6O11", "space_group": "C2/m", "property": "relaxed structure and formation energy", "method": {"name": "r²SCAN+U (U = 1 eV on V)", "program": "our DFT code", "known_error": "On oxides and halides with a U in our tests, it missed measured formation enthalpies by 0.03 eV per atom and volumes by 1% on average. Its competing phases and elements may have used any of our builds. Put on one zero, their energies agreed within 0.13 meV per atom in nine of ten, but about one magnetic run in fifty ended in another state."}, "notes": ["A learned potential took the relaxation's first steps, and DFT finished it. No distortion of lower symmetry was looked for, except any that an order of spins or orbitals brings, so the crystal may be unstable against one.", "The values with spin–orbit coupling rest on a further run, with no atom moved and the spins started along c. All the others leave it out. In our tests on six compounds, our DFT code and VASP differed by 0.01 eV per atom on average in the coupling's effect on the formation energy.", "The hull is built from a list of measured and predicted phases of these elements, in the same method. Most of those were relaxed by a learned potential and then loosely by DFT, which in a few left the potential's cell as it was.", "The energies of the metals with a U, and of O₂, F₂ and Cl₂, each have a shift that is fitted to measured formation enthalpies.", "A label such as V1 counts that element's sites, in the structure's order.", "The formation energy is relative to fcc Pb, V's fitted energy and O₂'s fitted energy.", "r²SCAN+U can choose the wrong magnetic order, or give one to a crystal that really has none.", "With a U, an order of the d orbitals can distort a crystal far more than it really does."], "caution": "Some of these results are doubtful; see the notes after them.", "values": {"formation_energy_eV_per_atom": -2.386, "energy_above_hull_meV_per_atom": 10, "band_gap_eV": 0.0, "states_at_fermi_level_per_eV_per_atom": 0.07, "unenhanced_sommerfeld_coefficient_mJ_per_K2_per_mol_of_atoms": 0.17, "density_g_per_cm3": 5.91, "volume_Å3_per_atom": 10.75, "magnetic_order": "ferromagnetic", "kind_of_order_is_decided_in_this_method": true, "net_moment_μB_per_formula_unit": 10.0, "formation_energy_with_spin_orbit_eV_per_atom": -2.367, "band_gap_with_spin_orbit_eV": 0.0, "states_at_fermi_level_with_spin_orbit_per_eV_per_atom": 0.07, "dimensions_of_bonding": 3, "is_polar": false, "nearest_neighbours_Å": {"V–O": 1.85, "Pb–O": 2.66}, "neighbours": {"Pb": "12 O at 2.66 to 3.09 Å and 2 V at 3.29 Å [PbO₁₂ anticuboctahedron]", "V1, V4, V6 and V7": "6 O at 1.94 to 2.07 Å [VO₆ octahedron, angles 77 to 103°]", "V2 and V3": "6 O at 1.93 to 2.00 Å [VO₆ octahedron, angles 85 to 95°]", "V5": "5 O (3 at 1.85 to 1.87 and 2 at 2.17 to 2.18 Å) and 2 Pb at 3.29 Å [VO₅ trigonal bipyramid]", "O1 and O2": "4 V at 1.98 to 2.18 Å", "O3, O4, O7 and O8": "3 V at 1.93 to 2.02 Å and 1 Pb at 2.66 to 2.84 Å", "O5": "3 V (1 at 1.85 and 2 at 2.04 Å) and 2 Pb at 2.92 Å", "O6": "3 V (1 at 1.87, 1 at 2.01 and 1 at 2.02 Å) and 2 Pb at 2.75 and 3.09 Å"}, "shortest_distances_of_other_pairs_Å": {"V–V": 2.72}, "lowest_mixture_of_other_formulas": [{"formula": "V3O5", "space_group": "P-1", "share_of_atoms": 0.444, "formation_energy_eV_per_atom": -2.519, "structure_is_from": "the Materials Project"}, {"formula": "V2O3", "space_group": "C2/c", "share_of_atoms": 0.347, "formation_energy_eV_per_atom": -2.517, "structure_is_from": "the Materials Project"}, {"formula": "Pb4V2O9", "space_group": "Pnma", "share_of_atoms": 0.208, "formation_energy_eV_per_atom": -1.933, "structure_is_from": "the Materials Project"}], "energy_above_that_mixture_meV_per_atom": 10}, "measured": ["Measured on V6PbO11 (P63/mmc): volume 10.88 Å³/atom (diffraction)."], "structure": {"cell": {"a": 10.124, "b": 5.8, "c": 13.184, "beta": 90.24}, "sites": [["Pb", "4i", 0.1833, 0, 0.2494], ["V", "2a", 0, 0, 0], ["V", "2c", 0, 0, 0.5], ["V", "4e", 0.25, 0.25, 0], ["V", "4f", 0.25, 0.25, 0.5], ["V", "4i", 0.1636, 0, 0.7498], ["V", "4i", 0.4954, 0, 0.8531], ["V", "4i", 0.4968, 0, 0.6468], ["O", "4i", 0.1614, 0, 0.5852], ["O", "4i", 0.1712, 0, 0.915], ["O", "4i", 0.3241, 0, 0.4204], ["O", "4i", 0.3261, 0, 0.078], ["O", "4i", 0.3461, 0, 0.7484], ["O", "8j", 0.0752, 0.2837, 0.7509], ["O", "8j", 0.0847, 0.2375, 0.4215], ["O", "8j", 0.0894, 0.242, 0.0796]], "relaxed_in": "r²SCAN+U (U = 1 eV on V)", "before_relaxation": {"source": "a calculated one from the Materials Project", "space_group": "P6_3/mmc", "cell": {"a": 5.84, "c": 13.197}, "sites": [["Pb", "2c", "1/3", "2/3", 0.25], ["V", "2d", "1/3", "2/3", 0.75], ["V", "4e", 0, 0, 0.1474], ["V", "6g", 0.5, 0, 0], ["O", "4f", "1/3", "2/3", 0.5877], ["O", "6h", 0.8489, 0.6978, 0.25], ["O", "12k", 0.1708, 0.3416, 0.0807]]}}, "notes_on_the_results": {"notes": ["The states at the Fermi level are averaged over about 0.1 eV. Its bands overlap so little that this average may be what gives it most of them, so they and the Sommerfeld coefficient are only rough.", "The crystal's relaxation began in space group P6_3/mmc with 36 atoms in the primitive cell, and didn't keep that symmetry.", "Through its 12 O, Pb shares faces with 6 V, edges with 9 V, and corners with 6 Pb. Through its 5 to 6 O, each V shares faces with 0 to 3 Pb and 0 to 1 V, edges with 0 to 3 Pb and 0 to 4 V, and corners with 6 to 12 V (V–O–V 121 to 139°).", "Another structure of this formula, one from the Materials Project in space group Cmc2_1, lies 2 meV per atom below the crystal, which counts as a tie, and has nearly the same volume.", "Occupations of the d shells' natural orbitals, out of 1 for each spin, with U = 1 eV on V: V5, majority 0.95 × 2, 0.29, 0.26, 0.21 and minority 0.19, 0.18, 0.17, 0.07 × 2; V6, majority 0.92, 0.89, 0.31, 0.26, 0.18 and minority 0.23, 0.21, 0.10, 0.08, 0.07; V7, majority 0.93, 0.92, 0.30, 0.26, 0.16 and minority 0.22, 0.21, 0.10, 0.07 × 2; V1, majority 0.92, 0.91, 0.31, 0.25, 0.17 and minority 0.24, 0.22, 0.11, 0.08, 0.07. Other sites are left out.", "The electrons with a U may settle in several states, and this is the lowest that a search found in this cell. The orbitals with a U have less symmetry than the starting structure, and the atoms were free to follow.", "Any gap is under 0.05 eV, as the valence and conduction bands touch or nearly do. They are at most 0.01 eV apart.", "With spin–orbit coupling any gap is at most 0.02 eV.", "The crystal comes out as a metal with its U, which suits insulators: a U favours moments, and an order of charges or orbitals that would open a gap can be missed."]}, "run_times": {"relaxation_and_ground_state": ["The learned potential PET-OMat, first guess at the structure, which DFT may not use (36 atoms): 12 s on 4 vCPUs (AMD EPYC).", "Our DFT code, r²SCAN+U single point, with its SCF unconverged (36 atoms, 32 k-points, spin-polarised): 3.5 min on 4 vCPUs (AMD EPYC).", "Our DFT code, r²SCAN+U single point (36 atoms, 32 k-points, spin-polarised): 2.6 min on 16 vCPUs (AMD EPYC).", "Our DFT code, r²SCAN+U search for the lowest filling of the orbitals (36 atoms, 18 k-points, spin-polarised, light settings): 24 min on 16 vCPUs (AMD EPYC).", "Our DFT code, r²SCAN+U search for the lowest filling of the orbitals, 2 runs (36 atoms, 9 k-points, spin-polarised, light settings): 43 s to 22 min each on 4 vCPUs.", "Our DFT code, r²SCAN+U single point, 63 runs: from 14 s (36 atoms, 72 k-points, light settings) to 99 s (36 atoms, 243 k-points, spin-polarised) on 16 vCPUs, summing to 38 min.", "Our DFT code, r²SCAN+U single point, 10 runs (36 atoms, spin-polarised): from 17 s (16 k-points, light settings) to 12 min (32 k-points) on 4 vCPUs, summing to 21 min.", "Our DFT code, r²SCAN+U relaxation, 9 runs (spin-polarised): from 60 s (36 atoms, 120 k-points, 6 steps) to 9.4 min (72 atoms, 24 k-points, 26 steps) on 16 vCPUs, summing to 30 min.", "Our DFT code, r²SCAN+U single point with band energies, 4 runs (36 atoms, 243 k-points, spin-polarised): from 58 s (bands at 13 k-points) to 2.3 min (bands at 166 k-points) on 16 vCPUs (AMD EPYC), summing to 5.5 min.", "Our DFT code, r²SCAN+U single point with density of states (36 atoms, 50 k-points, 400-point k-mesh for the density of states, spin-polarised): 2.1 min on 16 vCPUs (AMD EPYC).", "Our DFT code, r²SCAN+U+SOC single point with density of states (36 atoms, 50 k-points, 400-point k-mesh for the density of states): 12 min on 32 vCPUs (AMD EPYC).", "Our DFT code, r²SCAN+U+SOC single point with band energies (36 atoms, 50 k-points, bands at 16 k-points): 1.7 min on 16 vCPUs (AMD EPYC).", "Together these used 38 vCPU-hours."]}}